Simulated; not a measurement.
{"formula": "Hf2SnC", "space_group": "P6_3/mmc", "property": "the elastic constants, and the bulk, shear and Young's moduli, in a hybrid", "method": {"name": "small strains in a hybrid, starting from the crystal as relaxed in r²SCANh", "program": "dft", "run_in": "r²SCANh", "as_run": ["The DFT code strained the relaxed crystal in r²SCANh. Its stresses are corrected for a coarse k-mesh by runs of r²SCAN. r²SCAN has next to no gap there, so that correction is rough. With unscreened exchange a metal's shear constants may be further off."], "in_general": "The crystal is strained slightly along each independent direction, in the hybrid that relaxed it and its own magnetic order. Each cell's atoms are relaxed on a coarse k-mesh, and r²SCAN's change of stress on a fine one corrects for that, except in a magnetic or correlated insulator, or where a strain nearly closes r²SCAN's gap. The moduli are Hill's means at 0 K. The DFT code relaxes the crystal and each strained cell's atoms, and gives the stresses. Our own scripts combine them and fit the constants.", "caveats": ["Those differ slightly, which adds to the error of any difference between the runs, and can by itself fail a check."]}, "caution": "Some of these results are doubtful; see the notes after them.", "values": {"bulk_modulus_in_GPa": 151, "shear_modulus_in_GPa": 91, "Young's_modulus_in_GPa": 228}, "structure": {"cell": {"a": 3.314, "c": 14.51}, "sites": [["Hf", "4f", "1/3", "2/3", 0.585], ["Sn", "2c", "1/3", "2/3", 0.25], ["C", "2a", 0, 0, 0]], "relaxed_in": "r²SCANh", "starting_structure": "a calculated one from the Materials Project"}, "notes_on_the_results": {"notes": ["The DFT code strained the relaxed crystal in r²SCANh. Its stresses are corrected for a coarse k-mesh by runs of r²SCAN. r²SCAN has next to no gap there, so that correction is rough. With unscreened exchange a metal's shear constants may be further off.", "Elastic constants in GPa (atoms relaxed under strains of about 2%, x along a and y in the plane of a and b): C₁₁ = 259, C₁₂ = 75.8, C₁₃ = 108, C₃₃ = 260, C₄₄ = 104.", "A polycrystal, by Hill's mean: bulk modulus 151 GPa, shear modulus 91.2 GPa, Young's modulus 228 GPa, Poisson's ratio 0.25.", "With 128 k-points on the coarse mesh in place of 98, the bulk and shear moduli are 151 and 94.5 GPa, and single strains' stiffnesses move by up to 8%.", "Held at the hybrid's lattice and not its own, and with its atoms relaxed, r²SCAN gives a bulk modulus of 149 GPa and a shear modulus of 93.4 GPa."], "on_the_method": {"caveats": ["With 128 k-points on the coarse mesh in place of 98, the bulk and shear moduli are 151 and 94.5 GPa, and single strains' stiffnesses move by up to 8%."]}}, "run_times": {"this_calculation": ["r²SCAN relaxation in a fixed cell for the elastic constants, 5 runs (8 atoms, 2,000 k-points): from 29 s (3 steps) to 2.1 min (4 steps) on 16 vCPUs, summing to 5.6 min.", "r²SCANh relaxation in a fixed cell for the elastic constants, 4 runs (8 atoms, 98 k-points): from 95 s (3 steps) to 4.2 min (4 steps) on 16 vCPUs, summing to 11 min.", "r²SCAN single point for the elastic constants, 8 runs (8 atoms): from 4 s (98 k-points) to 7 s (128 k-points) on 4 vCPUs (AMD EPYC), summing to 41 s.", "r²SCAN single point for the elastic constants, 2 runs (8 atoms, 2,000 k-points): 15 s each on 4 vCPUs (AMD EPYC).", "r²SCAN single point for the elastic constants, 2 runs (8 atoms, 2,000 k-points): 36 to 49 s each on 16 vCPUs (Intel Xeon).", "r²SCANh single point for the elastic constants, 4 runs (8 atoms, 128 k-points): 34 to 88 s each on 16 vCPUs, summing to 4.1 min.", "Together these used 6.0 vCPU-hours."]}}